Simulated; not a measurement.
{"formula": "Sr3Al2P4", "space_group": "C2/c", "property": "point defect", "of": {"defect": "S on P's site", "site": ["P", "8f", 0.1608, 0.0789, 0.5789]}, "method": {"name": "r²SCAN supercell at one k-point, searched from several starting structures in PBEsol, corrected for its size, and set against HSE06's band edges", "program": "VASP 6.6.1, with our DFT code for the band edges and the permittivity, and pydefect 0.10.1 for the correction", "known_error": "Twenty donors' levels were 0.15 eV from measured ones on average, but the seven deeper than 0.1 eV were 0.4 off and the worst 1.4; formation energies were 0.5 eV off for Schottky and Frenkel pairs, nearly all in halides, and a like calculation of neutral oxygen vacancies was 0.8 eV off."}, "notes": ["Charges from +1 to −1 were calculated, in a supercell of 54 atoms whose images lie 10.2 Å apart. There, at one mean-value k-point, away from Γ, VASP relaxed eleven defect structures with PBEsol, and then, with r²SCAN, the best at each charge that the defect held. A relaxation stops, often at its first step in the second functional, once it is predicted to gain under 4 meV more in the first or 8 meV in the second, and that gain is counted. One that runs out of steps may have up to 50 meV left. The size correction (after Kumagai and Oba) uses a static permittivity of 13.3 to 17.2 by axis. Of two sites it is on the one that is lowest at a charge of +1, by 0.25 eV in PBEsol. Its other charges were started only there, and on another site its levels may differ.", "Only the nearest neighbours are listed, so longer bonds may be left out.", "The remaining notes are on the crystal's structure and ground state.", "The gap in r²SCAN is typically 20 to 30% too narrow, by our tests."], "caution": "Some of these results are doubtful; see the notes after them.", "values": {"host_band_gap_eV": 1.98, "stable_charges": [1, 0], "transition_levels": [{"charges": "+1/0", "above_valence_band_eV": 1.93, "below_conduction_band_eV": 0.04, "kind": "shallow donor"}], "formation_energy_with_fermi_level_at_valence_band_top_eV": {"+1": -0.36, "0": 1.57}, "formation_energy_with_fermi_level_in_mid_gap_eV": 0.62, "growth_for_these_energies": {"favours_the_defect": "most", "chemical_potentials_from_elements_at_0_K_eV": {"S": -3.34, "P": -1.49}, "in_equilibrium_with": ["elemental Al", "solid AlP from the Materials Project", "solid SrS from the Materials Project"]}}, "structure": {"cell": {"a": 13.199, "b": 10.184, "c": 6.682, "beta": 91.21}, "sites": [["Sr", "4e", 0, 0.0983, 0.25], ["Sr", "8f", 0.1226, 0.3692, 0.5427], ["Al", "8f", 0.2051, 0.1231, 0.9197], ["P", "8f", 0.1186, 0.3225, 0.0237], ["P", "8f", 0.1608, 0.0789, 0.5789]], "relaxed_in": "r²SCAN", "starting_structure": "a calculated one from the Materials Project"}, "ground_state": {"method": "r²SCAN", "program": "our DFT code", "energy_above_hull_meV_per_atom": 0, "magnetic_order": "none"}, "notes_on_the_results": {"notes": ["Aligned by the mean electrostatic potential, HSE06's valence-band top lies 0.28 eV below r²SCAN's, and its conduction-band bottom 0.07 eV above r²SCAN's, whose gap is 1.62 eV with the supercell's settings. Unless it is said below, a deep level stays put while those edges move, so its depth changes by that edge's shift.", "The level (+1/0) is shallow: no deeper state of its electron was found by a search that began in PBEsol, and a hydrogen-like model with a calculated band mass of 0.72 free-electron masses binds it by roughly 0.045 eV.", "At a charge of +1, it has 2 Al at 2.43 Å and 4 Sr at 3.04 to 3.12 Å, where P had 2 Al at 2.39 Å and 4 Sr at 3.01 to 3.03 Å.", "At a charge of −1 the extra electrons spread widely from each of the search's usual starting structures that settled in PBEsol, whose conduction band lies too low. So four distorted starting structures were relaxed again at a k-point where that band lies 0.19 eV higher. None gave a settled structure with those electrons localised in the gap. A DX centre isn't ruled out.", "With the Fermi level less than 0.36 eV above the valence-band top its energy is below zero, so it would form until it had pushed the Fermi level back.", "The remaining notes are on the crystal's structure and ground state.", "Learned potentials relaxed some other structures of this formula and put them higher, and DFT didn't calculate them, so one may still be lower."]}, "run_times": {"this_property": ["Our DFT code, r²SCAN single point (18 atoms, 24 k-points): 9 s on 4 vCPUs (AMD EPYC).", "Our DFT code, HSE06 single point (18 atoms, 36 k-points): 84 s on 32 vCPUs (AMD EPYC).", "Our DFT code, r²SCAN single point with band energies (18 atoms, 50 k-points, bands at 4 k-points): 13 s on 4 vCPUs (AMD EPYC).", "Our DFT code, r²SCAN DFPT Γ-point phonons, permittivity and Born charges with their ground state (18 atoms, 32 k-points, further k-points of its own for the field's response): 81 s on 16 vCPUs (AMD EPYC).", "pydefect, finite-size charge corrections, 10 runs: 2 to 3 s each on 4 vCPUs (AMD EPYC), summing to 27 s.", "Its runs, timed or not, include those on the perfect crystal, and any on an element, but not those behind its hull of competing phases."]}}